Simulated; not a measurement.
{"formula": "Ba2Bi2O2S3", "space_group": "C2/m", "property": "Seebeck coefficient against doping and temperature", "of": {"carriers": "electrons"}, "method": {"name": "Boltzmann equation at a constant relaxation time, on HSE06's bands with spin–orbit coupling, as our own script fitted them to its levels and r²SCAN's", "program": "The DFT code and BoltzTraP2 26.3.1", "known_error": "In our only tests with gaps over 1 eV in r²SCAN, on three oxides and TiCoSb, whose gaps reach 2.2 eV, it fell short of all 14 measured coefficients, typically by a third."}, "notes": ["BoltzTraP2 interpolated the bands from 460 k-points that symmetry leaves distinct, and misses further points near the edges by about 1 meV.", "Each mass is that of one parabolic band with as many electrons and the same conductivity or Seebeck coefficient.", "While one sign of carrier conducts, the coefficient depends on how the relaxation time changes with energy, and not on its length. The second set of values has scattering in proportion to the density of states, which in doped crystals missed measurements by more, nearly always falling short, and sometimes had the wrong sign.", "The highest power factor is sought among the dopings of 10¹⁷ to 10²¹ per cm³ that give the coefficient the carriers' own sign, and leave the Fermi level within 0.5 eV of the gap.", "Doping only moves the Fermi level in the static crystal's bands, which is crude at 10²¹ per cm³. Phonon drag and polarons are left out, and whether the crystal can be so doped or so heated isn't calculated.", "The remaining notes are on the crystal's structure and ground state.", "Without spin–orbit coupling, the gap in r²SCAN+rVV10 of a compound of Pb, Bi or Po can be far wider than the real one, as it is in PbTe and Bi₂Te₃.", "With spin–orbit coupling a gap in r²SCAN+rVV10 is usually too narrow, so it needn't be nearer the real one than the gap without."], "caution": "Some of these results are doubtful; see the notes after them.", "structure": {"cell": {"a": 13.59, "b": 4.06, "c": 9.697, "beta": 124.8}, "sites": [["Ba", "4i", 0.0911, 0, 0.3905], ["Bi", "4i", 0.3139, 0, 0.8697], ["O", "4i", 0.3147, 0, 0.6573], ["S", "2a", 0, 0, 0], ["S", "4i", 0.3581, 0, 0.2723]], "relaxed_in": "r²SCAN+rVV10", "starting_structure": "a calculated one, made by putting other elements into a structure from the Materials Project or the Crystallography Open Database and relaxing it with the learned potential PET-OMat"}, "values": {"net_doping_per_cm3": [1e+18, 1e+19, 1e+20, 1e+21], "seebeck_coefficient_microvolt_per_K": {"300 K": [-587, -390, -200, -30], "600 K": [-653, -454, -257, -56], "900 K": [-680, -481, -282, -76]}, "seebeck_coefficient_with_scattering_by_density_of_states_microvolt_per_K": {"300 K": [-541, -344, -167, -53], "600 K": [-652, -455, -264, -83], "900 K": [-696, -498, -301, -98]}, "seebeck_coefficient_by_axis_microvolt_per_K": {"best conducting": {"300 K": [-590, -392, -202, -30], "600 K": [-655, -457, -259, -57], "900 K": [-682, -483, -284, -76]}, "second": {"300 K": [-532, -334, -136, 57], "600 K": [-576, -377, -175, 38], "900 K": [-607, -409, -209, -93]}, "third": {"300 K": [-552, -354, -152, 64], "600 K": [-585, -386, -184, 48], "900 K": [-607, -408, -206, 0]}}, "conductivity_over_relaxation_time_1e18_per_ohm_m_s": {"300 K": [0.044, 0.44, 4.3, 35], "600 K": [0.04, 0.4, 3.9, 34], "900 K": [0.037, 0.37, 3.7, 32]}, "conductivity_over_relaxation_time_by_axis_1e18_per_ohm_m_s": {"best conducting": {"300 K": [0.13, 1.2, 12, 100], "600 K": [0.12, 1.2, 11, 100], "900 K": [0.11, 1.1, 11, 96]}, "second": {"300 K": [0.0048, 0.047, 0.39, 0.43], "600 K": [0.0025, 0.025, 0.22, 0.45], "900 K": [0.0016, 0.016, 0.15, 0.51]}, "third": {"300 K": [0.0024, 0.024, 0.21, 0.28], "600 K": [0.0014, 0.014, 0.13, 0.28], "900 K": [0.00094, 0.0093, 0.085, 0.27]}}, "undoped_seebeck_coefficient_microvolt_per_K": {"900 K": -27}, "undoped_seebeck_coefficient_with_scattering_by_density_of_states_microvolt_per_K": {"900 K": 170}, "undoped_seebeck_coefficient_by_axis_microvolt_per_K": {"best conducting": {"900 K": -563}, "second": {"900 K": 1132}, "third": {"900 K": 1042}}, "undoped_conductivity_over_relaxation_time_1e18_per_ohm_m_s": {"900 K": 0.00015}, "undoped_conductivity_over_relaxation_time_by_axis_1e18_per_ohm_m_s": {"best conducting": {"900 K": 0.0003}, "second": {"900 K": 0.00011}, "third": {"900 K": 3e-05}}, "undoped_carriers_of_each_sign_per_cm3": {"900 K": 2000000000000000.0}, "fermi_level_above_the_conduction_band_bottom_eV": {"300 K": [-0.11, -0.05, 0.01, 0.18], "600 K": [-0.28, -0.16, -0.03, 0.19], "900 K": [-0.46, -0.28, -0.09, 0.19]}, "conductivity_mass_in_electron_masses": {"300 K": [0.64, 0.64, 0.66, 0.81], "600 K": [0.71, 0.71, 0.72, 0.84], "900 K": [0.76, 0.76, 0.77, 0.88]}, "seebeck_mass_in_electron_masses": {"300 K": [2.1, 2.1, 2.1, 0.99], "600 K": [1.7, 1.7, 1.7, 0.96], "900 K": [1.4, 1.4, 1.4, 0.88]}, "highest_power_factor_over_relaxation_time_1e10_W_per_m_K2_s": {"300 K": 18, "600 K": 30, "900 K": 37}, "doping_at_that_power_factor_per_cm3": {"300 K": 2e+20, "600 K": 3e+20, "900 K": 3e+20}, "seebeck_coefficient_at_that_power_factor_microvolt_per_K": {"300 K": -156, "600 K": -178, "900 K": -185}, "gap_of_these_bands_eV": 1.81}, "ground_state": {"method": "r²SCAN+rVV10", "program": "dft", "energy_above_hull_meV_per_atom": 0, "magnetic_order": "none"}, "notes_on_the_results": {"notes": ["The bands are r²SCAN's, corrected by a fit to HSE06's own levels at 51 k-points. Near the edges the fit misses a point that is left out of it by about 2 meV, on average.", "The bands have a gap of 1.81 eV, against a gap of 1.50 eV in r²SCAN with spin–orbit coupling.", "Within 0.3 eV of their bottom, the conduction bands have minima at the zone-boundary point k = (1, 0, −0.5) (one valley). Here k is in the reciprocal axes of the conventional cell. Valleys with a barrier of under 15 meV between them count as one.", "The undoped values hang on the gap, and the coefficient above all on the assumption that electrons and holes have the same relaxation time. At 900 K the two sets disagree even in its sign, so the bands alone don't settle it. At 900 K they hold only for a perfect crystal, since a real one's defects can outnumber so few carriers. At 900 K the coefficient can be tens of μV/K off, since the sums count no state over 18 kT from the Fermi level. At 300 and 600 K the gap is too wide for the sums to give them.", "The values without an axis are for grains of all orientations side by side. In so low a symmetry the axes are the conductivity's principal ones, which are found anew at each doping and temperature. It can conduct under 5% as well along the second and along the third as it does at best, so the coefficient there is of little use."]}, "run_times": {"this_property": ["r²SCAN single point, 2 runs (9 atoms): 8 s (48 k-points) and 17 s (200 k-points) on 4 vCPUs (AMD EPYC).", "r²SCAN single point with band energies, 2 runs (9 atoms, 48 k-points): 9 s (bands at 20 k-points) and 18 s (bands at 89 k-points) on 4 vCPUs (AMD EPYC).", "r²SCAN+SOC single point with band energies, 7 runs (9 atoms, 48 k-points): from 6 s (bands at 12 k-points) to 35 s (bands at 89 k-points) on 16 vCPUs (AMD EPYC), summing to 2.5 min.", "Gaussian-process model of a hybrid's correction to the bands, 3 runs: 1 to 2 s each on 4 vCPUs (Intel Xeon), summing to 4 s.", "HSE06+SOC single point with band energies, 2 runs (9 atoms, 24 k-points, light settings): 43 s (bands at 17 k-points) and 1.7 min (bands at 22 k-points) on 16 vCPUs (AMD EPYC).", "BoltzTraP2, band interpolation and Boltzmann transport (9 atoms, 4 bands, 460 irreducible k-points): 5 s on 4 vCPUs (Intel Xeon).", "BoltzTraP2, band interpolation and search for valleys (9 atoms, 4 bands, 460 irreducible k-points): 4 s on 4 vCPUs (AMD EPYC).", "Together these used 84 vCPU-minutes."]}}